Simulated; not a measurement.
{"formula": "LaMg3Ga2", "space_group": "C2/m", "property": "optical response and colour of a metal", "method": {"name": "r²SCAN", "program": "dft", "known_error": "In our tests on 21 metals, its reflectance near 633 nm missed the measured one by 4 percentage points in the median, but by 19 to 28 in copper, TiN and AuAl₂, and in an earlier test by 38 in VN."}, "notes": ["The spectrum is that of independent particles, without local fields or spin–orbit coupling. The free electrons' damping isn't calculated, but taken as 0.1 eV. The transitions between bands are smeared by 0.1 eV, and their lifetimes, which would smooth peaks and dips, are left out.", "A reflectance is a flat surface's at normal incidence, and the colour is that of its mirror reflection in daylight. They and ε are means over polarisations. The film is free-standing and has that mean ε, and the sunlight is AM1.5G. The sphere is far smaller than the wavelength, and a value for a range is a mean over photon energy.", "r²SCAN misplaces the f levels of La, so the transitions from or to them are unreliable.", "The lowest plasmon is taken as the first energy at which ε₁ rises through zero with an ε₂ under 2, or under 5 if that zero is sharp. The strongest peak of energy loss can lie far higher. Over 8 eV ε₁ often grazes zero, so the plasmon can be many eV wide, and another zero could have counted. Its energy hasn't been tested against measurement."], "values": {"unscreened_plasma_energy_of_free_electrons_eV": 3.2, "least_unscreened_plasma_energy_over_polarisations_eV": 3.01, "polarisation_of_plasmon_and_onset": "in the direction in which the crystal conducts best", "lowest_plasmon_eV": 12.24, "interband_onset_eV": null, "reflectance_percent": {"450 nm": 60, "550 nm": 60, "633 nm": 59, "650 nm": 59}, "permittivity_at_633_nm": {"ε1": -2.2, "ε2": 26}, "interband_ε2": {"0.5 eV": 51, "0.75 eV": 44, "1 eV": 36, "1.25 eV": 34, "1.5 eV": 33, "2 eV": 26, "3 eV": 14, "5 eV": 4.6}, "plasmonic_quality_−ε1/ε2_at_633_nm": 0.09, "colour_CIELAB": {"L*": 82, "a*": 0, "b*": 0, "C*": 0}, "sunlight_absorbed_by_an_opaque_piece_percent": 39, "daylight_through_a_10_nm_film_percent": 18, "width_of_hyperbolic_range_eV": 0.0, "absorption_of_a_small_sphere_in_water_um2_per_um3": {"400 to 700 nm": 13, "700 to 1350 nm": 4.3}, "mean_interband_ε2_from_800_to_2500_nm": 38}, "structure": {"cell": {"a": 16.501, "b": 4.488, "c": 8.307, "beta": 116.56}, "sites": [["La", "4i", 0.1465, 0, 0.0683], ["Mg", "4i", 0.0427, 0, 0.3691], ["Mg", "4i", 0.3157, 0, 0.5493], ["Mg", "4i", 0.3983, 0, 0.2985], ["Ga", "4i", 0.2, 0, 0.7128], ["Ga", "4i", 0.4834, 0, 0.842]], "relaxed_in": "r²SCAN", "starting_structure": "a calculated one from the Alexandria database"}, "ground_state": {"method": "r²SCAN", "program": "dft", "energy_above_hull_meV_per_atom": 25, "magnetic_order": "none"}, "notes_on_the_results": {"notes": ["The free electrons' plasma energy is 3.20 eV (3.4 at 17° from a, 3.2 along b and 3.0 at 44° from c). The plasmon is given for light polarised in the direction in which the crystal conducts best. That polarisation's ε₁ first rises through zero at 0.52 eV, but with an ε₂ of 59 that is too damped to count as a plasmon. The lowest zero that is sharp, or has little loss, is the plasmon at 12.24 eV.", "For light polarised in the direction in which the crystal conducts best, the ε₂ of the transitions between bands is already over 1 at 0.3 eV, the lowest energy that is looked at, so no onset is given. A clear window, in which it stays under 1 just above the plasmon, is looked for only where the plasmon lies under 5 eV.", "At 633 nm, depending on the polarisation, the reflectance runs from 57 to 62%, a contrast of 5 points.", "The absorption of a small sphere of it in water has no strong, clear peak between 0.5 and 5 eV, but rises to 99 μm² per μm³ by 5 eV. The sphere's plasmon needs ε₁ near −3.5 and a small ε₂.", "From 1.25 eV to 1.75 eV, ε₁ is negative for one polarisation and positive for another, and that is the widest of several such stretches. But to count as hyperbolic it has to be larger in size than ε₂ in both, and no such range is 0.05 eV wide. Within that stretch it comes nearest at 1.50 eV, where ε is −6.6 + 31i at 4° from a and 6.8 + 33i nearly perpendicular to the ab plane."]}, "run_times": {"this_property": ["r²SCAN single point with independent-particle optics (12 atoms, 240 k-points, 170 bands, k·p interpolation between the k-points): 71 s on 16 vCPUs (AMD EPYC)."]}}